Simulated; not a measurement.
{"formula": "C8H10N4NiO6", "space_group": "P2_1/c", "property": "magnetic ground state among collinear orders", "method": {"name": "r²SCAN+rVV10", "program": "dft", "known_error": "On insulators without a U in our tests, it told rightly whether a magnet has a net moment or is an antiferromagnet in 124 of 135, missed measured ordered moments by 0.4 μB on average, and gave an order to 9 of 22 that really have none. Its competing phases and elements may have used any of our builds. Put on one zero, their energies agreed within 0.13 meV per atom in nine of ten, but about one magnetic run in fifty ended in another state."}, "notes": ["The moments are spins alone, and a site's is that within a sphere whose radius is about 0.4 of its atom's shortest bond.", "A label such as O3 counts that element's sites, in the structure's order.", "Without a U, the gap in r²SCAN+rVV10 of a compound with moments on an open d shell can be several times too narrow."], "caution": "Some of these results are doubtful; see the notes after them.", "structure": {"cell": {"a": 6.392, "b": 12.253, "c": 6.97, "beta": 97.65}, "sites": [["Ni", "2a", 0, 0, 0], ["C", "4e", 0.0272, 0.2314, 0.982], ["C", "4e", 0.1849, 0.7039, 0.6139], ["C", "4e", 0.3518, 0.7358, 0.2029], ["C", "4e", 0.4346, 0.5898, 0.7096], ["O", "4e", 0.0875, 0.1703, 0.5014], ["O", "4e", 0.1049, 0.5134, 0.2294], ["O", "4e", 0.143, 0.1514, 0.0432], ["N", "4e", 0.2405, 0.5951, 0.6198], ["N", "4e", 0.4935, 0.1908, 0.7384], ["H", "4e", 0.027, 0.5715, 0.1512], ["H", "4e", 0.0799, 0.0545, 0.6565], ["H", "4e", 0.3696, 0.6498, 0.2304], ["H", "4e", 0.3493, 0.2067, 0.6602], ["H", "4e", 0.4695, 0.0178, 0.7637]], "relaxed_in": "r²SCAN+rVV10", "starting_structure": "a measured one from the Crystallography Open Database"}, "values": {"magnetic_order": "antiferromagnetic", "kind_of_order_is_decided_in_this_method": false, "net_moment_μB_per_formula_unit": 0.0, "site_moments_μB": {"Ni": [1.66, -1.66], "O3": [0.04, -0.04], "N1": [0.03, -0.03]}, "list_of_orders": [{"order": "the ground state's order (spins opposed in none of the Ni–Ni pairs at 6.39 Å, none at 6.97 Å and all at 7.05 Å)", "energy_meV_per_magnetic_atom": -0.3}, {"order": "spins opposed in all of the Ni–Ni pairs at 6.39 Å, none at 6.97 Å and all at 7.05 Å", "energy_meV_per_magnetic_atom": -0.2}, {"order": "spins opposed in all of the Ni–Ni pairs at 6.39 Å, all at 6.97 Å and half at 7.05 Å", "energy_meV_per_magnetic_atom": -0.2}, {"order": "spins opposed in none of the Ni–Ni pairs at 6.39 Å, all at 6.97 Å and half at 7.05 Å", "energy_meV_per_magnetic_atom": -0.2}, {"order": "parallel spins", "energy_meV_per_magnetic_atom": 0}]}, "ground_state": {"method": "r²SCAN+rVV10", "program": "dft", "energy_above_hull_meV_per_atom": 123}, "notes_on_the_results": {"notes": ["By their coarse meshes of k-points, the list's energies can be several meV off.", "The lowest orders that were compared lie within 1 meV per magnetic atom of each other, so in this method the crystal would order only below about 10 K, if at all, unless other pairs of spins couple more strongly.", "Its volume ends 6% smaller than in the measured structure from which it began. The calculation leaves out thermal and zero-point expansion.", "The magnetic order is undecided, since the lowest states are too close to rank with confidence. One of them has a net moment of 2.0 μB per formula unit, and the values are for another. Spins are parallel out to 6.97 Å, and opposed in all of the Ni–Ni pairs at 7.05 Å and in none at 8.81 Å. The spins form alternating (010) layers, 6.1 Å apart. With its spins parallel, the net moment is 2.00 μB per formula unit, which counts the spin outside the spheres too.", "This is the lowest state found from nine collinear starts. The list's distances and energies, per Ni, are from rougher runs with fewer k-points, on the structure relaxed from parallel spins. With the full k-points, and relaxed only where that promised a gain, this state lies 0.3 meV per Ni below parallel spins. Relaxing this order promised next to no gain, so its structure is the one to which the parallel start relaxed. The gap depends on the order: in r²SCAN+rVV10 and on the same k-points, another state, with a net moment of 2.0 μB per formula unit, has a gap that is 0.10 eV narrower. The list leaves out further states, from −0.2 up."]}}